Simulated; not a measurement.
{"formula": "Sc3MoO7", "space_group": "C222_1", "property": "band gap", "method": {"name": "HSE06, without phonons or spin–orbit coupling", "program": "dft", "known_error": "In our one test on a magnet of a 4d or 5d metal HSE06's gap was about 2 eV wider than the measured one, and in 44 magnetic insulators of 3d metals it missed by 0.7 eV on average."}, "notes": ["Those differ slightly, which adds to the error of any difference between the runs, and can by itself fail a check.", "The least direct gap is taken within one spin.", "An atomic sphere holds only a third to three quarters of a 4d or 5d ion's spin.", "Coordinates of k are in the reciprocal axes of the conventional cell.", "The remaining notes are on the crystal's structure and ground state.", "The gap in r²SCAN+U may be too narrow, but a U on Mo or W can also open a gap in a crystal that is really a metal.", "r²SCAN+U can choose the wrong magnetic order, or give one to a crystal that really has none.", "A U can give moments to a compound with one d electron that really has none, as it does the metal SrVO₃, and VO₂, whose ions really pair."], "caution": "Some of these results are doubtful; see the notes after them.", "values": {"band_gap_eV": 1.28, "gap_type": "indirect", "valence_top_at": "zone-boundary point k = (0, 1, 0)", "conduction_bottom_at": "Γ", "least_direct_gap_eV": 1.6, "least_direct_gap_at": "Γ", "sizes_of_the_largest_moments_within_atomic_spheres_μB": {"Mo": 0.49}}, "structure": {"cell": {"a": 7.177, "b": 9.969, "c": 7.013}, "sites": [["Sc", "4a", 0.0437, 0, 0], ["Sc", "8c", 0.2298, 0.2653, 0.7571], ["Mo", "4a", 0.5055, 0, 0], ["O", "4b", 0, 0.1299, 0.25], ["O", "4b", 0, 0.5872, 0.25], ["O", "4b", 0, 0.8596, 0.25], ["O", "8c", 0.188, 0.3685, 0.0436], ["O", "8c", 0.2114, 0.3763, 0.4702]], "relaxed_in": "r²SCAN+U (U = 2.7 eV on Mo)", "starting_structure": "a calculated one from the Alexandria database"}, "ground_state": {"method": "r²SCAN+U", "program": "dft", "energy_above_hull_meV_per_atom": 78, "band_gap_eV": 1.07, "magnetic_order": "ferromagnetic", "kind_of_order_is_decided_in_this_method": false}, "notes_on_the_results": {"notes": ["Both edges belong to the majority spin.", "HSE06 can hold up moments and open a false gap in a compound of a 4d or 5d metal that is really a metal, as many ruthenates and molybdates are.", "The remaining notes are on the crystal's structure and ground state.", "The magnetic order is undecided, since the lowest states are too close to rank with confidence.", "The gap depends on the order: in r²SCAN+U and on the same k-points, another state, with opposed spins and no net moment, has a gap that is 0.27 eV wider."]}, "run_times": {"this_property": ["HSE06 single point with band energies (22 atoms, 32 k-points, bands at 1 k-point, spin-polarised): 92 s on 16 vCPUs (AMD EPYC).", "PBEsol+U single point, 2 runs (22 atoms, 8 k-points, spin-polarised): 9 to 10 s each on 4 vCPUs (Intel Xeon).", "PBEsol+U search for the lowest filling of the orbitals (22 atoms, 8 k-points, spin-polarised, light settings): 67 s on 4 vCPUs (Intel Xeon).", "HSE06 single point with band energies (22 atoms, 32 k-points, bands at 1 k-point, spin-polarised): 2.6 min on 16 vCPUs (AMD EPYC).", "Together these used 73 vCPU-minutes."]}}